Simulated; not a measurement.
{"formula": "Cs2SO4", "space_group": "Pnma", "property": "relaxed structure and ground state", "method": {"name": "r²SCAN", "program": "dft", "in_general": "The crystal is relaxed with density functional theory in a plane-wave PAW code, using r²SCAN, a meta-GGA functional, with spin. DFT starts from a learned potential's guess (PET-MAD or PET-OMat) where that lies near the starting structure, and from the starting structure too where the guess goes far. A few collinear magnetic orders are tried wherever a moment survives, and the relaxation keeps the starting symmetry unless such an order lowers it. All this is at 0 K, for perfectly ordered crystals, without zero-point energy, spin–orbit coupling, a Hubbard U or long-range dispersion forces."}, "structure": {"cell": {"a": 8.279, "b": 6.259, "c": 10.961}, "sites": [["Cs", "4c", 0.0122, 0.25, 0.1983], ["Cs", "4c", 0.3263, 0.25, 0.9086], ["S", "4c", 0.2588, 0.25, 0.5828], ["O", "4c", 0.2027, 0.25, 0.4537], ["O", "4c", 0.4376, 0.25, 0.5881], ["O", "8d", 0.1949, 0.0561, 0.6449]], "relaxed_in": "r²SCAN", "starting_structure": "a measured one from the Crystallography Open Database", "before_relaxation": {"space_group": "Pnma", "cell": {"a": 8.239, "b": 6.256, "c": 10.937}, "sites": [["Cs", "4c", 0.0112, 0.25, 0.2015], ["Cs", "4c", 0.323, 0.25, 0.9094], ["S", "4c", 0.2594, 0.25, 0.5827], ["O", "4c", 0.2023, 0.25, 0.4546], ["O", "4c", 0.4374, 0.25, 0.5867], ["O", "8d", 0.1961, 0.0576, 0.6446]]}}, "values": {"volume_Å3_per_atom": 20.29, "density_g_per_cm3": 4.23, "formation_energy_eV_per_atom": -2.043, "cohesive_energy_eV_per_atom": 4.28, "band_gap_eV": 6.04, "least_direct_gap_eV": 6.05, "magnetic_order": "none"}, "measured": ["Measured at an unlisted temperature: a = 8.239 Å, b = 6.256 Å and c = 10.937 Å (Weber et al., Journal of Physics: Condensed Matter 1, 8543, 1989; COD 1530987). The relaxed volume is 0.8% larger. In the measured cell, the relaxed fractional coordinates put every atom within 0.04 Å of its measured place."], "notes_on_the_results": {"notes": ["Relaxed Cs₂SO₄: space group Pnma, 28 atoms in the primitive cell, 20.29 Å³ per atom, 4.23 g/cm³", "Neighbours: Cs1 has 9 O at 3.06 to 3.38 Å. Cs2 has 11 O at 3.18 to 3.63 Å [2 more O at 4.29 Å]. S has 4 O (1 at 1.48 and 3 at 1.49 Å). O1 has 1 S at 1.49 Å and 5 Cs at 3.06 to 3.46 Å. O2 has 1 S at 1.48 Å and 5 Cs at 3.20 to 3.63 Å. O3 has 1 S at 1.49 Å and 5 Cs at 3.09 to 3.34 Å. The shortest Cs–S distance is 3.58 Å.", "Formation energy: −2.043 eV per atom, from bcc Cs (space group Im-3m), orthorhombic S₈ (space group Fddd) and O₂ molecules.", "Magnetism: no moments survive from a start with parallel spins.", "Band gap (r²SCAN): 6.04 eV, indirect, from a point near k = (0, 0.25, 0) to Γ. At their nearest, the two edges' k-points lie 0.25 Å⁻¹ apart. The least direct gap is 6.05 eV, at Γ. Here k is in the reciprocal axes of the conventional cell."]}, "run_times": {"this_calculation": ["r²SCAN single point (28 atoms, 24 k-points, spin-polarised): 94 s on 4 vCPUs (AMD EPYC).", "r²SCAN single point (28 atoms, 72 k-points): 9 s on 16 vCPUs (AMD EPYC).", "r²SCAN relaxation (28 atoms, 24 k-points, 6 steps): 39 s on 16 vCPUs (AMD EPYC).", "r²SCAN single point with band energies, 2 runs (28 atoms, 24 k-points): 5 s (bands at 11 k-points) and 13 s (bands at 43 k-points) on 16 vCPUs (AMD EPYC).", "Together these used 24 vCPU-minutes."]}}